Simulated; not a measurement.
{"formula": "LaRh2AsP", "space_group": "P4/nmm", "property": "optical response and colour of a metal", "method": {"name": "r²SCAN", "program": "dft", "known_error": "In our tests on 21 metals, its reflectance near 633 nm missed the measured one by 4 percentage points in the median, but by 19 to 28 in copper, TiN and AuAl₂, and in an earlier test by 38 in VN."}, "notes": ["The spectrum is that of independent particles, without local fields or spin–orbit coupling. The free electrons' damping isn't calculated, but taken as 0.1 eV. The transitions between bands are smeared by 0.1 eV, and their lifetimes, which would smooth peaks and dips, are left out.", "A reflectance is a flat surface's at normal incidence, and the colour is that of its mirror reflection in daylight. They and ε are means over polarisations. The film is free-standing and has that mean ε, and the sunlight is AM1.5G. The sphere is far smaller than the wavelength, and a value for a range is a mean over photon energy.", "r²SCAN misplaces the f levels of La, so the transitions from or to them are unreliable.", "The lowest plasmon is taken as the first energy at which ε₁ rises through zero with an ε₂ under 2, or under 5 if that zero is sharp. The strongest peak of energy loss can lie far higher. Over 8 eV ε₁ often grazes zero, so the plasmon can be many eV wide, and another zero could have counted. Its energy hasn't been tested against measurement."], "values": {"unscreened_plasma_energy_of_free_electrons_eV": 3.29, "least_unscreened_plasma_energy_over_polarisations_eV": 2.18, "polarisation_of_plasmon_and_onset": "across c", "lowest_plasmon_eV": 16.86, "interband_onset_eV": null, "reflectance_percent": {"450 nm": 42, "550 nm": 42, "633 nm": 52, "650 nm": 52}, "permittivity_at_633_nm": {"ε1": -0.79, "ε2": 17}, "interband_ε2": {"0.5 eV": 47, "0.75 eV": 34, "1 eV": 23, "1.25 eV": 19, "1.5 eV": 21, "2 eV": 15, "3 eV": 12, "5 eV": 9.2}, "plasmonic_quality_−ε1/ε2_at_633_nm": 0.05, "colour_CIELAB": {"L*": 72, "a*": 6, "b*": 2, "C*": 6}, "sunlight_absorbed_by_an_opaque_piece_percent": 49, "daylight_through_a_10_nm_film_percent": 34, "width_of_hyperbolic_range_eV": 0.0, "absorption_of_a_small_sphere_in_water_um2_per_um3": {"400 to 700 nm": 16, "700 to 1350 nm": 6.2}, "mean_interband_ε2_from_800_to_2500_nm": 27}, "structure": {"origin_choice": 2, "cell": {"a": 4.269, "c": 9.772}, "sites": [["La", "2c", 0.25, 0.25, 0.2631], ["Rh", "2a", 0.75, 0.25, 0], ["Rh", "2c", 0.25, 0.25, 0.6015], ["As", "2c", 0.25, 0.25, 0.8597], ["P", "2b", 0.75, 0.25, 0.5]], "relaxed_in": "r²SCAN", "starting_structure": "a calculated one from the Open Quantum Materials Database"}, "ground_state": {"method": "r²SCAN", "program": "dft", "energy_above_hull_meV_per_atom": 66, "magnetic_order": "none"}, "notes_on_the_results": {"notes": ["The free electrons' plasma energy is 3.29 eV (3.7 across c and 2.2 along c). The plasmon is given for light polarised across c, where the crystal conducts best. That polarisation's ε₁ first rises through zero at 1.08 eV, but with an ε₂ of 20 that is too damped to count as a plasmon. The lowest zero that is sharp, or has little loss, is the plasmon at 16.86 eV.", "Up to 8 eV, the mean ε₂ of the transitions between bands has a local peak of 9.0 at 7.1 eV. For light polarised across c, the ε₂ of the transitions between bands is already over 1 at 0.3 eV, the lowest energy that is looked at, so no onset is given. A clear window, in which it stays under 1 just above the plasmon, is looked for only where the plasmon lies under 5 eV.", "At 633 nm, by axis, ε is 0.65 + 16i across c and −3.7 + 19i along c. Depending on the polarisation, it reflects 49% across c and 57% along c, a contrast of 8 points.", "The absorption of a small sphere of it in water has no strong, clear peak between 0.5 and 5 eV, but rises to 49 μm² per μm³ by 5 eV. The sphere's plasmon needs ε₁ near −3.5 and a small ε₂.", "From 4.87 eV to 5.56 eV, ε₁ is negative for one polarisation and positive for another, and that is the widest of several such stretches. But to count as hyperbolic it has to be larger in size than ε₂ in both, and no such range is 0.05 eV wide. Within that stretch it comes nearest at 5.33 eV, where ε is 0.99 + 7.5i across c and −0.91 + 7.0i along c."]}, "run_times": {"this_property": ["r²SCAN single point with independent-particle optics (10 atoms, 300 k-points, 75-point k-mesh for the optics, 163 bands, k·p interpolation between the k-points): 83 s on 4 vCPUs (AMD EPYC)."]}}